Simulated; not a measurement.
{"step": "Rh(CH2CHCH2)2* → Rh(CH2CHCH2)(CH2CCH2)* + H*", "face": "MnP-type RhSi(011)", "about": "Part of a network of reactions for the thermal atomic layer deposition of RhSi on itself. The slab was cut from the crystal at rev-vdW-DF2's lattice (a = 5.570, b = 3.107, c = 6.393 Å), and is 7.0 Å thick, with its lowest 50% of atoms held and Si outermost. In rev-vdW-DF2 it had the lowest surface energy of 38 endings of 9 low-index faces that aren't polar, each in its smallest cell, at chemical potentials midway between those of the film's equilibria with its two neighbouring solids. In rev-vdW-DF2's tests of this slab with Cl, CO and an adatom, a finer k-mesh than the energies' moved an energy of adsorption by up to 0.02 eV (1.2%), and more held layers by 0.05 eV (3.8%), where the percentages are of those energies' mean size. The film is taken to be this form of the crystal, though it may grow in another, or be amorphous.", "method": "Plane-wave PAW DFT in our DFT code. rev-vdW-DF2 made the structures and vibrations, from starts that learned potentials proposed, and r²SCAN+rVV10, optB88-vdW and RPBE are single points on those structures. optB88-vdW is close kin to rev-vdW-DF2, so their agreement shows little, and RPBE has no dispersion, so it binds large fragments too weakly. A star marks what is adsorbed. Each fragment is alone in its cell on a clean face, where a film that grows is crowded and rough. Energies are electronic, with no zero-point energy unless they say so. The slab is Rh48Si48, with its lowest 48 atoms held, in a cell of 1.58 nm² by 25 Å, with a dipole correction. Its k-mesh is 2×2 shifted for structures and 2×2 shifted for energies, which are extrapolated from a Gaussian smearing of 0.2 eV. Each energy had a search for lower electronic states. rev-vdW-DF2's also tested for a magnet, and the other methods have spin only where it found one. Wavenumbers are with the slab held still, so by the reduced mass the stretch of a bond to one of its atoms is too low, by up to about half where that atom is much the lighter. Reactants and products are each at their lowest found, and apart, from runs that aren't among those timed here. Atoms count as bonded within 1.22 times the sum of their covalent radii plus 0.1 Å, and hollows of different stacking aren't told apart.", "search": "The learned potential PET-MAD began 18 scans and 40 guesses with the bonds half made, and refined the lowest, which it also tried at 24 other places. Another learned potential climbed from 32 copies of the lowest tops. DFT tried 3 of the lowest paths, and a lower one may exist. Moves between sites and conformers are taken to be faster than the step. One calculator jumped between all these structures, which is the likely cause of any warning on its trajectory's energy.", "known_errors": ["Against 15 barriers of small molecules on Ru, Rh, Ir and NiAl, derived from measurements (three are those of functionals that match molecular beams, one of them RPBE), the mean absolute error was 0.41 eV (46% of the mean size) in rev-vdW-DF2, 0.50 (55%) in r²SCAN+rVV10, 0.35 (39%) in optB88-vdW and 0.16 (18%) in RPBE. On average rev-vdW-DF2 put the 7 from the gas 0.56 eV (77%) too low, the 5 splittings on the surface 0.29 eV (31%) too low and the 3 recombinations 0.28 eV (22%) too high. In rev-vdW-DF2, 29 differences between them of over 0.2 eV (0.87 on average) were 58% off, and 86% had the right sign. So rev-vdW-DF2 missed our pass mark (0.2 eV and 25%, with differences under 50% off and 85% right in sign). RPBE met it. Trends between faces are barely tested. No measured case had a halogen, a precursor or a large ligand, or was on Mo or a silicide.", "In all 26 whole reactions that were checked against tabulated enthalpies (of metal halides, carbonyls and RuO₄), all four methods put the way from the gaseous precursor to the film too far uphill, by a mean 1.6 to 1.9 eV a molecule (47% to 57% of the mean size). Their spread doesn't show this error, and how it's shared among the steps is unknown.", "A random 162 steps were searched again on PET-MAD alone, about three times as hard and from another seed. In rev-vdW-DF2 its top was over 0.1 eV lower (about 14% of a typical barrier) in 24, and that much higher in 11. Only 10 of the lower ones were converged saddles that lead to the products, and those were at most 0.5 eV lower.", "As a test of the program alone, VASP made r²SCAN+rVV10 single points on the same structures for 1099 steps of smaller fragments without spin. Its barriers differed from our DFT code's by a mean 0.004 eV (0.6% of their mean size), and by at most 0.03."], "outcome": "The top is a saddle that was converged on DFT's forces, with a negative curvature along its mode. DFT relaxations from its two sides gave the structures before and after it. Those could stop at 0.05 eV/Å, so either may be a shelf and no true minimum.", "top_above_the_reactants_eV": {"rev-vdW-DF2": 1.09, "r²SCAN+rVV10": 1.15, "optB88-vdW": 1.07, "RPBE": 1.21, "range": "0.14 eV, 12% of their mean size (0.08 eV without RPBE)"}, "reaction_energy_eV": {"rev-vdW-DF2": -0.06, "r²SCAN+rVV10": -0.09, "optB88-vdW": -0.01, "RPBE": -0.03, "range": "0.08 eV, of values near zero (0.08 eV without RPBE)", "signs": "too near zero to tell"}, "rates": {"about": "By transition-state theory, at kT/h over the highest in free energy of the top and the two sides, with no tunnelling, diffusion or count of equivalent paths. Where two fragments meet, a constant is per site, and is to be multiplied by both coverages. The adsorbate's atoms vibrate harmonically on a rigid slab, with imaginary modes and those under 50 cm⁻¹ raised to that, which understates the entropy of what is loosely bound.", "°C": [200, 300, 400], "forward": {"rev-vdW-DF2_zero_point_change_to_the_top_eV": -0.15, "rev-vdW-DF2_prefactor_over_the_top_at_300_°C_per_s": "1.6e+13", "log10_rate_constant_per_s": {"rev-vdW-DF2": [3.1, 4.9, 6.2], "r²SCAN+rVV10": [2.5, 4.4, 5.8], "optB88-vdW": [3.3, 5.1, 6.4], "RPBE": [1.8, 3.9, 5.3], "range": [1.5, 1.2, 1.1], "range_without_RPBE": [0.8, 0.7, 0.6]}}, "backward": {"rev-vdW-DF2_zero_point_change_to_the_top_eV": -0.02, "rev-vdW-DF2_prefactor_over_the_top_at_300_°C_per_s": "1.0e+13", "log10_rate_constant_per_s": {"rev-vdW-DF2": [0.9, 3.0, 4.5], "r²SCAN+rVV10": [0.0, 2.3, 3.9], "optB88-vdW": [1.6, 3.7, 5.1], "RPBE": [0.0, 2.3, 3.9], "range": [1.6, 1.4, 1.2], "range_without_RPBE": [1.6, 1.4, 1.2]}}}, "in_rev-vdW-DF2": {"apart": {"Rh(CH2CHCH2)2*": "Rh to 4 Rh and 2 Si; C to 1 Si (×2)", "Rh(CH2CHCH2)(CH2CCH2)*": "Rh to 4 Rh and 2 Si; C to 1 Si (×2); C to 1 Rh", "H*": "H to 1 Si"}, "along_the_path": {"before": {"eV_against_the_top_on_the_structures_mesh": -1.03, "parting_C13–H14_Å": 1.1, "bonded": "Rh to 3 Rh and 2 Si; C to 1 Si (×2)"}, "top": {"eV_against_the_top_on_the_structures_mesh": 0.0, "parting_C13–H14_Å": 1.66, "bonded": "Rh to 3 Rh and 2 Si; C to 1 Si (×2)"}, "after": {"eV_against_the_top_on_the_structures_mesh": -0.32, "parting_C13–H14_Å": 2.73, "bonded": "Rh to 3 Rh and 3 Si; C to 1 Si (×2); C to 1 Rh"}}, "at_the_top": {"bonds_to_the_slab_Å": {"Rh1–Rh(s)": [2.59, 2.8, 3.01], "Rh1–Si(s)": [2.63, 2.88], "C2–Si(s)": [1.93], "C15–Si(s)": [1.93]}, "own_bonds_Å": {"Rh1–C5": 2.21, "C2–C5": 1.51, "Rh1–C7": 2.21, "C5–C7": 1.4, "Rh1–C13": 2.09, "C10–C13": 1.36, "Rh1–H14": 1.57, "C13–C15": 1.49}, "bader_charge_e": -1.17, "bader_charges_e": {"Rh1": 0.16, "C2": -0.61, "C5": -0.06, "C7": -0.11, "C10": -0.09, "C13": -0.13, "C15": -0.59}, "work_function_eV": {"clean": 4.84, "with_it": 4.45}, "d_band_centre_of_the_bonded_atoms_when_clean_eV": -2.07, "largest_move_of_a_slab_atom_Å": 0.32, "wavenumbers_cm-1": "651i 75 85 95 130 135 158 177 226 279 291 351 389 408 416 475 546 558 655 684 717 724 750 810 874 889 906 915 1026 1033 1072 1092 1129 1157 1241 1345 1369 1386 1392 1478 1493 2056 2912 2921 2966 2974 3005 3026 3031 3117 3125", "structure_Å": "Rh1 0.00 0.00 1.27; C2 2.81 -0.89 2.23; H3 3.74 -0.33 2.47; H4 2.91 -1.88 2.70; C5 1.61 -0.17 2.77; H6 1.13 -0.65 3.63; C7 1.34 1.20 2.57; H8 0.72 1.75 3.28; H9 2.01 1.80 1.96; C10 -0.22 -2.76 2.29; H11 -0.69 -3.74 2.47; H12 0.86 -2.71 2.45; C13 -0.99 -1.68 2.00; H14 -0.84 -0.14 2.59; C15 -2.48 -1.79 2.00; H16 -2.96 -0.93 2.51; H17 -2.83 -2.72 2.48; Si(s) 1.14 -0.16 -1.37; Rh(s) -1.23 -0.47 -0.97; Rh(s) 0.49 2.04 -0.59; Rh(s) 0.81 -2.36 -0.41; Si(s) -1.75 1.63 0.16; Si(s) 2.88 -1.19 0.32; Si(s) -3.10 -1.67 0.18"}}, "run_times": ["a search for a fragment's poses with the learned potential PET-MAD (113 atoms): 980 s on 16 vCPUs (AMD EPYC).", "a search for a step's saddles with the learned potential PET-MAD (113 atoms): 3,442 s on 16 vCPUs (Intel Xeon).", "rev-vdW-DF2 search for a saddle and its ends in our DFT code, with the learned potential PET-MAD choosing the steps, 2 runs (113 atoms): 650 to 816 s each on 16 vCPUs (AMD EPYC).", "rev-vdW-DF2 relaxation of a slab in our DFT code (96 atoms): 34 s on 16 vCPUs (AMD EPYC).", "rev-vdW-DF2 single point on a slab in our DFT code, with a search for lower electronic states, 3 runs (96 to 113 atoms): 30 to 398 s each on 16 vCPUs (AMD EPYC, Intel Xeon).", "r²SCAN+rVV10 single point on a slab in our DFT code, with a search for lower electronic states, 2 runs (96 to 113 atoms): 138 to 167 s each on 16 vCPUs (AMD EPYC).", "optB88-vdW single point on a slab in our DFT code, with a search for lower electronic states, 2 runs (96 to 113 atoms): 26 to 48 s each on 16 vCPUs (AMD EPYC).", "RPBE single point on a slab in our DFT code, with a search for lower electronic states, 2 runs (96 to 113 atoms): 19 to 34 s each on 16 vCPUs (AMD EPYC).", "searches for saddles and their ends with a learned potential, and not DFT (113 atoms): 28 s on one shared H100.", "rev-vdW-DF2 force constants of an adsorbate by finite differences in our DFT code, 3 runs (113 atoms): 673 to 897 s each on 16 vCPUs (AMD EPYC, Intel Xeon)."]}